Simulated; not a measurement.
{"formula": "Mn3Sn", "space_group": "P6_3/mmc", "property": "relaxed structure and ground state", "method": {"name": "B3LYP", "program": "dft", "in_general": "The crystal is relaxed with density functional theory in a plane-wave PAW code, using B3LYP, a hybrid functional that was fitted to molecules, with a fifth of exact exchange, with spin. DFT starts from a learned potential's guess (PET-MAD or PET-OMat) where that lies near the starting structure, and from the starting structure too where the guess goes far. A few collinear magnetic orders are tried wherever a moment survives, and the relaxation keeps the starting symmetry unless such an order lowers it. All this is at 0 K, for perfectly ordered crystals, without zero-point energy, spin–orbit coupling, a Hubbard U or long-range dispersion forces. Here r²SCAN relaxes each crystal first and searches its magnetic orders. B3LYP then relaxes it again on a coarser k-mesh, and its energy is corrected to the usual mesh by the change that r²SCAN shows between the two. In HSE06, where we tested it, that leaves an error of about 2 meV per atom in an insulator, and up to 20 in a metal. Where both functionals give a crystal no moments and a gap of over 0.15 eV, and r²SCAN shows that the coarser mesh displaces its structure, that is corrected in the same way.", "caveats": ["In a magnetic alloy or element, B3LYP has several states of the d orbitals, and one of lower symmetry may lie below this one. In our tests in HSE06 one did in four of eight such metals, by 0.04 to 0.21 eV per atom.", "Real crystals have a little extra Mn on the Sn sites. This is the ideal Mn₃Sn."]}, "notes": ["B3LYP began from r²SCAN's result, and ran on a coarser k-mesh. Its energy is corrected to the usual mesh by the change that r²SCAN shows between the two, which in a metal leaves it uncertain by 5 to 20 meV per atom."], "values": {"volume_Å3_per_atom": 18.71, "density_g_per_cm3": 6.29, "formation_energy_eV_per_atom": 0.025, "band_gap_eV": 0.0, "magnetic_order": "antiferromagnetic", "net_spin_moment_μB_per_formula_unit": 0.0, "largest_atomic_spin_moment_μB": 4.26}, "structure": {"cell": {"a": 6.009, "c": 4.788}, "sites": [["Mn", "6h", 0.8378, 0.6756, 0.25], ["Sn", "2c", "1/3", "2/3", 0.25]], "relaxed_in": "B3LYP", "starting_structure": "a measured one from the Crystallography Open Database", "before_relaxation": {"space_group": "P6_3/mmc", "cell": {"a": 5.67, "c": 4.53}, "sites": [["Mn", "6h", 0.833, 0.666, 0.25], ["Sn", "2c", "1/3", "2/3", 0.25]]}}, "measured": ["Measured at an unlisted temperature: a = 5.670 Å and c = 4.530 Å (Transactions of the Metallurgical Society of AIME 242, 1661, 1968; COD 1522909). The relaxed volume is 18.7% larger. In the measured cell, the relaxed fractional coordinates put every atom within 0.05 Å of its measured place."], "notes_on_the_results": {"notes": ["Relaxed Mn₃Sn: space group P6_3/mmc, 8 atoms in the primitive cell, 18.71 Å³ per atom, 6.29 g/cm³", "Neighbours: Mn has 8 Mn (2 at 2.92, 4 at 2.93 and 2 at 3.08 Å) and 4 Sn (2 at 2.98 and 2 at 3.00 Å) [anticuboctahedron]. Sn has 12 Mn (6 at 2.98 and 6 at 3.00 Å) [anticuboctahedron].", "DFT ends in this structure both from the starting structure and from a learned potential's guess. Those two relaxations were in r²SCAN, from whose result B3LYP went on.", "Formation energy: 0.025 eV per atom, from antiferromagnetic δ-Mn (space group Im-3m, not its usual form) and grey Sn (space group Fd-3m).", "Magnetism: undecided, since the lowest states are too close to rank with confidence. One has a net moment of 3.9 μB per formula unit, and the results here are for another, which is antiferromagnetic, with no net moment. That doubt is from r²SCAN's search. Spins are opposed in 2/3 of the Mn–Mn pairs at 2.93 Å and in none at 3.08 Å. The moments within atomic spheres, whose radii are about 0.4 of each atom's shortest bond and so grow with it, are Mn ±4.26 and ±4.19 μB. This order is the lowest that a search in r²SCAN found from 13 collinear starts. In r²SCAN itself, the best order with opposed spins lies 32 meV per Mn below parallel spins.", "A second start, with a U on the open shells, didn't converge in at least one of the states that were compared. So a lower state may have been missed, which can lie 0.2 eV per atom below this one. In a magnetic alloy or element, B3LYP has several states of the d orbitals, and one of lower symmetry may lie below this one. In our tests in HSE06 one did in four of eight such metals, by 0.04 to 0.21 eV per atom.", "This order strains the crystal by up to 0.7% and shifts atoms by up to 0.10 Å, which is averaged out in the structure above.", "r²SCAN had relaxed the crystal to 16.61 Å³ per atom.", "Band gap (B3LYP): none, so it is a metal."]}, "run_times": {"this_calculation": ["r²SCAN single point, 13 runs (spin-polarised): from 17 s (8 atoms, 6×6×6 k-mesh) to 3.3 min (8 atoms, 150 k-points) on 4 vCPUs, summing to 18 min.", "r²SCAN single point, 12 runs (spin-polarised): from 16 s (16 atoms, 144 k-points, light settings) to 1.8 min (8 atoms, 1,100 k-points) on 16 vCPUs, summing to 8.2 min.", "r²SCAN relaxation, 5 runs (spin-polarised): from 29 s (8 atoms, 392 k-points, 4 steps) to 4.1 min (16 atoms, 150 k-points, 6 steps) on 16 vCPUs, summing to 9.1 min.", "r²SCAN relaxation (8 atoms, 150 k-points, spin-polarised, 4 steps): 1.7 min on 4 vCPUs (Intel Xeon).", "B3LYP single point, 2 runs (16 atoms, 108 k-points, spin-polarised): 23 to 26 min each on 32 vCPUs.", "B3LYP single point (8 atoms, 6×6×6 k-mesh, spin-polarised): 6.5 min on 16 vCPUs (Intel Xeon).", "B3LYP single point, with its SCF unconverged, 2 runs (8 atoms, 6×6×6 k-mesh, spin-polarised): 52 s to 6.9 min each on 16 vCPUs.", "B3LYP relaxation (16 atoms, 108 k-points, spin-polarised, 6 steps): 42 min on 32 vCPUs (AMD EPYC).", "B3LYP relaxation (8 atoms, 6×6×6 k-mesh, spin-polarised, 6 steps): 11 min on 16 vCPUs (AMD EPYC).", "Together these used 61 vCPU-hours."]}}